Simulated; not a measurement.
{"formula": "BiAlTaO6", "space_group": "P312", "property": "plasma frequency and Fermi velocity", "method": {"name": "r²SCAN", "program": "The DFT code and BoltzTraP2 26.3.1", "known_error": "In our tests on 28 metals, its plasma frequencies missed the measured ones by 13% in the median and were mostly too high, most of all in the magnets Fe and FeSn, at 1.7 and 2.6 times the measured."}, "notes": ["BoltzTraP2 interpolated the bands from 252 irreducible k-points. The sums over the Fermi surface are at 300 K, without spin–orbit coupling. The plasma frequency is Drude's, unscreened. All electrons are taken to have one mean free path λ, which isn't calculated. Correlations that make electrons heavier are left out."], "caution": "The crystal's structure or ground state is in some doubt; see the notes after the results.", "structure": {"cell": {"a": 5.118, "c": 4.713}, "sites": [["Bi", "1a", 0, 0, 0], ["Al", "1d", "1/3", "2/3", 0.5], ["Ta", "1f", "2/3", "1/3", 0.5], ["O", "6l", 0.0107, 0.3678, 0.2784]], "relaxed_in": "r²SCAN", "starting_structure": "a calculated one from the Alexandria database"}, "values": {"plasma_frequency_eV": 2.55, "rms_fermi_velocity_1e5_m_per_s": 3.0, "resistivity_times_mean_free_path_1e-16_ohm_m2": 24.8, "lowest_plasma_frequency_eV": 2.38, "highest_plasma_frequency_eV": 2.86, "resistivity_times_mean_free_path_along_best_axis_1e-16_ohm_m2": 19.7, "resistivity_times_mean_free_path_along_worst_axis_1e-16_ohm_m2": 28.5}, "ground_state": {"method": "r²SCAN", "program": "dft", "energy_above_hull_meV_per_atom": 111, "magnetic_order": "none"}, "notes_on_the_results": {"notes": ["The plasma frequency is 2.38 eV in the ab plane and 2.86 along c, with a root mean square of 2.55. On their own k-mesh, these sums have 0.33 states per eV and atom at the Fermi level.", "The resistivity times λ is 28.5 × 10⁻¹⁶ Ω m² in the ab plane and 19.7 along c, with a harmonic mean of 24.8.", "The remaining notes are on the crystal's structure and ground state.", "By the formula's charges, its Bi has a partly filled s shell, so in the real crystal those ions may split into two valences and open a gap. In our tests BaBiO₃, SrBiO₃ and BiO₂ were metals with one Bi site, but had gaps in lower forms with two."]}, "run_times": {"this_property": ["r²SCAN single point with band energies (9 atoms, 576 k-points, bands at 95 k-points): 27 s on 4 vCPUs (Intel Xeon).", "r²SCAN single point with band energies, 2 runs (9 atoms, 576 k-points): 10 s (bands at 252 k-points) and 19 s (bands at 320 k-points) on 16 vCPUs (Intel Xeon).", "BoltzTraP2, band interpolation and Boltzmann transport, 2 runs (9 atoms, 1 band): 2 s (95 irreducible k-points) and 2 s (252 irreducible k-points) on 4 vCPUs (AMD EPYC).", "Together these used 9.8 vCPU-minutes."]}}